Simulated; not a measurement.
{"formula": "CoAu2F8", "space_group": "C2/m", "property": "Mössbauer parameters", "of": {"nucleus": "197Au"}, "method": {"name": "r²SCAN+rVV10", "program": "dft", "known_error": "Those of linear gold(I) were 11 to 38% too small, and those of square-planar gold(III) up to 1.9 mm/s off, most of all where the measured one is near zero. These runs use the DFT code's usual PAW data, as the ground state did."}, "notes": ["The hyperfine field rests on the calculated magnetic order, leaves out its orbital and dipolar parts, which can be as large, and isn't given as a value. It has hardly been tested at this nucleus, and may be several times off.", "Spin–orbit coupling is left out, which can move the gradients at and beside Au. In our tests it moved some heavy elements' by next to nothing, and Bi's in Bi₂Se₃ by over half.", "The gradients are those of the magnetic state, whose order, uneven filling of the orbitals or slight distortion can give a site a gradient or an asymmetry that the structure's symmetry forbids.", "The line was fitted to shifts from −1.47 to +2.45 mm/s, so one outside that range may be further off.", "The remaining notes are on the crystal's structure and ground state.", "r²SCAN+U+rVV10 can choose the wrong magnetic order, or give one to a crystal that really has none."], "caution": "The crystal's structure or ground state is in some doubt; see the notes after the results.", "structure": {"cell": {"a": 10.289, "b": 6.798, "c": 4.195, "beta": 105.75}, "sites": [["Co", "2a", 0, 0, 0], ["Au", "4i", 0.3633, 0, 0.7558], ["F", "4i", 0.1079, 0, 0.7382], ["F", "4i", 0.3676, 0, 0.2625], ["F", "8j", 0.1296, 0.2111, 0.2492]], "relaxed_in": "r²SCAN+U+rVV10 (U = 2.3 eV on Co)", "starting_structure": "a calculated one from the Alexandria database"}, "values": {"sites": {"Au": {"isomer_shift_mm_per_s": null, "quadrupole_splitting_mm_per_s": -2.62, "Vzz_1e21_V_per_m2": -24.3, "asymmetry": 0.31, "Vzz_axis": "at 88° to its shortest bond (to F)", "contact_hyperfine_field_T": null}}}, "ground_state": {"method": "r²SCAN+U+rVV10", "program": "dft", "energy_above_hull_meV_per_atom": 131, "magnetic_order": "ferromagnetic", "kind_of_order_is_decided_in_this_method": false}, "notes_on_the_results": {"notes": ["The parameters are for atoms at rest. Velocities are for the γ ray of 77.3 keV. They are calculated without the U, on the structure and in the magnetic order that r²SCAN+U+rVV10 gave. The splitting has the sign of eQVzz, for the ground level's tabulated quadrupole moment Q of +547 mb (Stone, IAEA, INDC(NDS)-0833, 2021).", "At Au the isomer shift comes out as −3.37 mm/s.", "At Au the calculation gives a contact hyperfine field of −19.6 T, counted as positive along the crystal's net spin moment.", "By Löwdin's projections in the DFT code, Au's d orbitals hold 9.02 electrons, and dxy + dx²−y² − (dxz + dyz)/2 − dz² is −0.69, with z along the axis of Vzz. These counts move charge from anions to cations, so they compare only between sites with like neighbours, and to about 0.03 electron. A positive imbalance makes Vzz more positive, but uneven p orbitals, which aren't counted, often outweigh it.", "The isomer shift is against a source in Pt, from the density at the nucleus by a straight line that is fitted to the measured shifts of 12 sites. It misses those by nearly a fifth of their range, so the shift isn't given as a value.", "The remaining notes are on the crystal's structure and ground state.", "The crystal lies 131 meV per atom above another structure of this formula, one built by analogy with a form of NiAu₂F₈, in space group P2_1/c.", "The magnetic order is undecided, since the lowest states are too close to rank with confidence.", "The electrons with a U may settle in several states, and this is the lowest that a search found in this cell.", "The crystal comes out as a metal with its U, which suits insulators: a U favours moments, and an order of charges or orbitals that would open a gap can be missed."]}, "run_times": {"this_property": ["r²SCAN+rVV10 single point with electric field gradients (11 atoms, 1,440 k-points, spin-polarised): 53 s on 16 vCPUs (Intel Xeon).", "r²SCAN+rVV10 single point with electric field gradients on a coarser k-mesh as a check (11 atoms, 600 k-points, spin-polarised): 1.8 min on 4 vCPUs (Intel Xeon).", "r²SCAN+rVV10 single point (11 atoms, 72 k-points, spin-polarised): 65 s on 4 vCPUs (Intel Xeon).", "r²SCAN+rVV10 single point, 2 runs (11 atoms, 600 k-points, spin-polarised): 31 to 69 s each on 16 vCPUs.", "Together these used 52 vCPU-minutes."]}}